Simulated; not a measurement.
{"formula": "KHF2", "space_group": "I4/mcm", "property": "the optical frequencies, with the atoms that move in each", "method": {"name": "lattice dynamics at Γ, starting from the crystal as relaxed in B3LYP", "program": "our DFT code", "run_in": "B3LYP", "as_run": ["Our DFT code calculated the vibrations at Γ by perturbation theory in B3LYP, for the relaxed crystal."], "in_general": "The harmonic frequencies at the zone centre of the primitive cell are calculated in the ground state's own method and magnetic order, for a metal or an insulator. They leave out the longitudinal shift, anharmonicity and the rest of the zone, so they can't show that a crystal is stable. Against 15 or more crystals' measurements, r²SCAN's and HSE06's highest frequency was typically 2 or 3% off, more if soft. Our DFT code gives the force constants, or VASP the forces on displaced atoms, from which our own scripts take them. The scripts impose the crystal's symmetry and the acoustic sum rule, and find the modes."}, "notes": ["Our DFT code calculated the vibrations at Γ by perturbation theory in B3LYP, for the relaxed crystal."], "structure": {"cell": {"a": 5.714, "c": 6.883}, "sites": [["K", "4a", 0, 0, 0.25], ["H", "4d", 0, 0.5, 0], ["F", "8h", 0.1409, 0.6409, 0]], "relaxed_in": "B3LYP", "starting_structure": "a measured one from the Crystallography Open Database"}, "values": {"lowest_optical_vibration_at_Γ_in_cm⁻¹": 104, "highest_vibration_at_Γ_without_the_longitudinal_shift_in_cm⁻¹": 1343}, "notes_on_the_results": {"notes": ["Optical vibrations at Γ in cm⁻¹, each with the element that has the largest share of its kinetic energy: 104 (97% F), 107 (×2, 68% K), 126 (×2, 57% F), 129 (×2, 68% F), 130 (100% F), 136 (50% K), 149 (73% K), 165 (×2, 89% F), 183 (73% F), 641 (100% F), 650 (100% F), 1232 (×2, 98% H), 1268 (98% H), 1316 (97% H), 1343 (×2, 98% H). In a polar crystal these are the transverse frequencies.", "Each element's frequency in cm⁻¹, if one of its atoms moved in every primitive cell, all in step, with the other atoms held, as a root mean square over sites and directions: K 116, H 1275 and F 320. The root mean square of all the frequencies at Γ, with the three acoustic ones as zero, is 679 cm⁻¹."]}, "run_times": {"this_calculation": ["Our DFT code, B3LYP DFPT Γ-point phonons with their ground state (8 atoms, 5×5×5 k-mesh): 3.6 min on 16 vCPUs (AMD EPYC)."]}}